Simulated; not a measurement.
{"material": "amorphous Hf₄₀Si₃₄Al₂₆ oxynitride with 50% N", "nominal_atomic_percent": {"Al": 10.42, "Hf": 16.03, "N": 29.97, "O": 29.97, "Si": 13.62}, "how_its_cells_were_made": "The learned potential PET-MAD-S 1.6 cooled 6 melts of about 101 atoms (starting temperature 4200 to 4500 K) at 93 to 99 K/ps, with its pressure corrected to DFT's, to 45% of their starting temperature, and then to 300 K in a few ps. VASP, in r²SCAN+rVV10 without spin, then relaxed each glass's atoms and volume at 0 K. Springs kept the hot anions from pairing. So fast a quench leaves more disorder than a real glass has, and the composition may really crystallise or unmix.", "cell": "Number 6 of 6. One cell's values scatter about the glass's.", "atoms_in_the_cell": {"Al": 11, "Hf": 16, "N": 29, "O": 29, "Si": 12}, "structure": {"method": "A learned potential's quench, last relaxed in r²SCAN+rVV10 by our DFT code.", "cubic_cell_side_angstrom": 10.418, "positions_angstrom": {"Al": [[4.28, 7.66, 5.32], [9.92, 10.08, 6.16], [3.39, 10.18, 2.04], [0.01, 2.67, 3.59], [10.16, 6.93, 10.24], [0.59, 1.64, 8.44], [1.91, 0.72, 4.17], [6.24, 2.13, 0.46], [8.02, 9.6, 0.75], [1.59, 3.64, 6.12], [9.76, 10.07, 3.38]], "Hf": [[3.08, 8.47, 10.08], [8.14, 1.36, 8.7], [0.69, 4.51, 8.85], [1.34, 7.43, 7.36], [10.31, 1.71, 0.87], [3.27, 1.47, 9.49], [6.05, 6.75, 0.34], [7.92, 7.65, 8.45], [3.97, 6.0, 8.25], [1.48, 7.76, 3.75], [8.01, 4.38, 8.47], [2.8, 5.76, 1.44], [6.9, 3.09, 4.06], [3.43, 9.92, 7.15], [9.16, 6.1, 5.62], [6.95, 9.33, 5.81]], "N": [[5.71, 4.88, 4.57], [1.09, 8.14, 9.59], [9.62, 6.01, 8.51], [8.99, 8.48, 10.03], [6.18, 2.63, 2.32], [3.35, 3.78, 5.52], [5.54, 2.13, 5.22], [8.12, 6.18, 3.81], [5.76, 7.72, 4.12], [6.25, 8.32, 9.55], [9.28, 6.24, 1.32], [6.9, 0.46, 10.31], [4.36, 10.14, 9.06], [5.24, 4.16, 7.42], [7.35, 8.33, 2.01], [10.05, 8.89, 7.49], [1.11, 5.27, 0.33], [10.02, 8.28, 3.1], [10.13, 4.18, 6.12], [3.26, 7.94, 8.07], [10.04, 3.46, 2.03], [4.01, 6.39, 10.3], [3.74, 1.37, 2.95], [4.4, 2.52, 0.41], [9.92, 0.49, 9.52], [2.11, 5.51, 7.68], [9.62, 3.03, 9.08], [7.13, 10.12, 7.72], [6.95, 5.89, 9.25]], "O": [[9.91, 1.35, 6.84], [8.58, 10.13, 4.89], [3.72, 4.11, 2.71], [7.87, 7.65, 6.33], [7.09, 2.94, 9.59], [4.8, 9.14, 1.77], [1.62, 2.91, 7.74], [4.08, 1.73, 7.53], [0.63, 10.08, 4.86], [2.63, 10.37, 0.5], [1.25, 2.39, 4.79], [8.96, 0.27, 1.82], [7.52, 5.14, 6.49], [5.09, 6.57, 6.52], [2.4, 9.57, 3.3], [2.6, 8.25, 5.67], [1.48, 2.21, 10.19], [1.08, 5.65, 2.92], [3.37, 0.55, 5.28], [1.85, 0.35, 8.11], [5.01, 9.15, 6.15], [7.85, 2.7, 7.0], [2.45, 7.61, 1.73], [8.85, 2.47, 4.54], [3.4, 6.28, 4.17], [5.87, 5.81, 2.14], [0.56, 1.09, 2.82], [5.87, 10.27, 3.88], [0.5, 6.92, 5.48]], "Si": [[9.25, 2.74, 6.17], [6.41, 6.21, 3.6], [0.04, 5.08, 1.73], [4.44, 2.68, 2.08], [4.67, 0.96, 4.35], [10.25, 9.27, 9.15], [5.92, 5.19, 6.31], [5.95, 8.86, 2.88], [6.03, 9.9, 9.12], [4.52, 2.91, 6.51], [3.91, 4.74, 4.29], [8.75, 7.29, 2.55]]}}, "density": {"method": "The volume that VASP's r²SCAN+rVV10 gave after the learned potential's quench.", "known_error": "It was 4% from the measured density (root mean square) in 45 oxide glasses and dense films.", "g_per_cm3": 6.4}, "thermal_conductivity": {"method": "Calculated by the harmonic theory of Allen and Feldman, in r²SCAN+rVV10 without spin, by our plane-wave PAW DFT code. That relaxed the cell's atoms again at its volume, to 0.003 eV/Å, and found its force constants by perturbation theory, at 500 eV and Γ. They were interpolated to 4×4×4 wavevectors, with the long-ranged forces of the Born charges. A mode's diffusivity sums its couplings to the others by the heat flux, and we gave that sum's delta function a Gaussian's standard deviation of 1.5 meV, which is four spacings of the lower half of the modes. The modes have Bose–Einstein statistics, and the structure is frozen at every temperature. Anharmonicity, the long free paths of sound waves, any electrons' heat and a film's interfaces are left out.", "known_error": "It usually reads low, and it failed its check on films. For about 55 bulk oxide glasses at room temperature, it gave a median 0.8 of the measured value, and 0.65 to 1.1 for eight in ten. About a quarter of those were measured as diffusivities, which we multiplied by our own heat capacities. For 19 oxide and nitride films the median was 0.8 too, but that range was 0.5 to 1.6, and it predicted the changes between one laboratory's films no better than assuming none. In–Zn and In–Ga–Zn oxides read 0.45 to 0.75, and no oxide of Hf or Zr could be checked. Other temperatures are nearly unchecked, and the cold values can be much lower still, as Si₃N₄'s was at 100 K.", "at_300_k_w_per_m_k": 0.822, "along_x_y_and_z_at_300_k_w_per_m_k": [0.788, 0.902, 0.777], "by_temperature_w_per_m_k": {"100 K": 0.331, "150 K": 0.5, "200 K": 0.637, "250 K": 0.743, "300 K": 0.822, "400 K": 0.929, "500 K": 0.992, "600 K": 1.03}}, "dielectric_response": {"method": "Perturbation theory in r²SCAN+rVV10 by our DFT code, on a shifted 2×2×2 mesh, with the ions' part from the harmonic modes at Γ. One soft mode can dominate that part in a cell.", "known_error": "These weren't themselves checked against measurements. In 356 oxide cells both constants were a median 2% above those of a method in VASP, whose static constant erred by about 25% against measured oxides. That one was 1.6 to 1.8 times too high for five of nine films with much La or Zr, and only 0.4 to 0.6 of the four highest measured constants, those of Nb₂O₅, SrTa₂O₆, LaLuO₃ and a bismuth borate.", "electronic_dielectric_constant": 4.56, "static_dielectric_constant": 14.7, "mean_born_charges_e": {"Al": 2.95, "Hf": 4.56, "N": -2.7, "O": -2.3, "Si": 3.29}}, "run_times": ["r²SCAN+rVV10 relaxation, perturbation theory with a field and Allen–Feldman sums in our DFT code (97 atoms): 534 s on 16 vCPUs (AMD EPYC)."]}